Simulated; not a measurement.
{"formula": "NaTlAc2Te4", "space_group": "P2/m", "property": "refractive index and optical absorption", "method": {"name": "r²SCAN+rVV10 by independent particles, moved to HSE06's gap, without excitons, local fields, phonons or spin–orbit coupling", "program": "dft", "known_error": "In our tests on 54 crystals with direct gaps over 1.2 eV, it missed the refractive index measured below the gap by 3% on average, while Abbe numbers were about a quarter too high, and absorption near the edge was often only half the measured."}, "notes": ["If p, d or f levels of Tl and Te form a band edge, spin–orbit coupling mixes them, which can brighten a weak or forbidden transition, though not one that parity forbids, and can shrink the spread between polarisations.", "The onsets share the error of HSE06's gap. In our tests on 150 semiconductors to which it gave 1 to 4 eV, HSE06 missed the measured gap by 0.3 eV on average, and was up to about 1 eV too narrow in ionic ones.", "Coordinates of k are in the reciprocal axes of the conventional cell.", "The remaining notes are on the crystal's structure and ground state.", "The gap in r²SCAN+rVV10 is typically 20 to 30% too narrow, by our tests."], "caution": "Some of these results are doubtful; see the notes after them.", "values": {"refractive_index_at_long_wavelengths": 2.65, "electronic_permittivity": 7.04, "refractive_index_at_589_nm": 2.97, "refractive_index_at_589_nm_by_polarisation": {"nearly perpendicular to the ab plane": 2.88, "along b": 3.01, "at 3° from a": 3.01}, "birefringence_at_long_wavelengths": 0.079, "birefringence_at_589_nm": 0.13, "abbe_number": null, "onset_of_direct_absorption_at_1_per_μm_eV": 2.56, "onset_above_band_gap_eV": 0.81, "onset_of_direct_absorption_at_10_per_μm_eV": 3.08, "direct_absorption_at_589_nm_per_μm": 0, "efficiency_of_an_ideal_solar_cell_0.5_μm_thick_by_direct_absorption_percent": 8.1}, "structure": {"cell": {"a": 8.284, "b": 4.775, "c": 8.227, "beta": 109.61}, "sites": [["Na", "1a", 0, 0, 0], ["Tl", "1e", 0.5, 0.5, 0], ["Ac", "1f", 0, 0.5, 0.5], ["Ac", "1g", 0.5, 0, 0.5], ["Te", "2m", 0.2438, 0, 0.7395], ["Te", "2n", 0.2492, 0.5, 0.257]], "relaxed_in": "r²SCAN+rVV10", "starting_structure": "a calculated one from the Alexandria database"}, "ground_state": {"method": "r²SCAN+rVV10", "program": "dft", "energy_above_hull_meV_per_atom": 21, "magnetic_order": "none"}, "notes_on_the_results": {"notes": ["Every transition is moved up by 0.25 eV, which makes the least direct gap 2.15 eV, as in HSE06. The band gap in HSE06 is 1.75 eV, and without phonons nothing is absorbed between the two.", "The transition across r²SCAN+rVV10's least direct gap, at the zone-boundary point k = (0, 0, 0.5), is weak: its Kane energy 2|p|²/m is 0.04 eV, as a mean over polarisations. The first transition at that point whose mean Kane energy is 1 eV or more lies 1.02 eV higher.", "Direct absorption that is under 1 per μm, but can still matter in a thick piece, begins at the least direct gap of 2.15 eV.", "Some polarisation reaches 1 per μm at 2.53 eV, and at 2.65 eV all of them do, a spread of 0.12 eV. The first polarisation lies at 50° from a and the last at 26° from a, 76° apart.", "Up to 9 eV, the mean ε₂, smoothed by 0.1 eV, has a peak of 12 at 4.8 eV.", "The mean index rises by 0.3486 from 656 to 486 nm, for an Abbe number of 5.6, which doesn't count, since the crystal absorbs at or near those wavelengths.", "Sunlight (AM1.5G) offers 21.1 mA/cm² above the band gap of 1.75 eV, of which a film 500 nm thick on a mirror, with no reflection at its front, absorbs 6.2 by direct transitions. With only the radiative loss of a perfect absorber with that gap, a film's efficiency would be 8.1%. With so indirect a gap a real film also absorbs with a phonon's help, as silicon does, and could be far more efficient.", "Spin–orbit coupling, which is left out, narrows the least direct gap by 0.11 eV, and may move the onsets by as much. The absorption at 589 nm could then be much stronger."]}, "run_times": {"this_property": ["HSE06 single point with band energies (8 atoms, 45 k-points, bands at 6 k-points): 41 s on 32 vCPUs (Intel Xeon).", "r²SCAN+rVV10 single point with independent-particle optics, 2 runs (8 atoms, 54 k-points): 75 s (1 k-point for the optics, 42 empty bands) and 32 min (76 empty bands, k·p interpolation between the k-points) on 4 vCPUs (Intel Xeon).", "Together these used 2.6 vCPU-hours."]}}